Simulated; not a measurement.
{"material": "amorphous As₃₈Ge₁₃Se₄₉", "nominal_atomic_percent": {"As": 38.0, "Ge": 13.0, "Se": 49.0}, "how_its_cells_were_made": "A learned potential (a NEP) cooled 6 melts of about 100 atoms (starting temperature 1200 K) at 0.7 K/ps, under 0.3 GPa, and another, PET-MAD, annealed them. VASP, in r²SCAN+rVV10 without spin, then relaxed each glass's atoms and volume at 0 K. The melts were cooled under a load, which was chosen to bring six trial glasses near their measured densities. So fast a quench leaves more disorder than a real glass has, and the composition may really crystallise or unmix.", "cell": "Number 1 of 6. One cell's values scatter about the glass's.", "atoms_in_the_cell": {"As": 38, "Ge": 13, "Se": 49}, "structure": {"method": "A learned potential's quench, last relaxed in r²SCAN+rVV10 by our DFT code.", "cubic_cell_side_angstrom": 14.298, "positions_angstrom": {"As": [[1.33, 5.26, 0.4], [8.07, 1.89, 10.59], [11.12, 12.58, 4.32], [7.48, 0.82, 8.33], [13.78, 5.79, 6.71], [4.16, 10.4, 3.5], [9.29, 13.66, 5.48], [9.95, 12.31, 2.14], [10.01, 1.75, 5.26], [14.02, 14.22, 7.27], [4.71, 2.35, 6.74], [12.17, 3.92, 0.72], [12.94, 3.28, 12.77], [2.53, 13.19, 0.0], [9.16, 8.39, 10.5], [10.47, 10.3, 4.97], [13.33, 10.16, 12.57], [7.21, 4.35, 5.25], [5.44, 7.41, 10.35], [12.58, 0.84, 3.06], [4.0, 12.85, 3.14], [6.65, 1.92, 5.25], [5.3, 10.9, 5.65], [1.44, 7.39, 6.7], [4.49, 2.46, 10.88], [6.88, 9.4, 10.01], [11.41, 0.05, 9.08], [1.46, 10.37, 12.07], [13.37, 6.08, 0.88], [2.46, 1.57, 12.09], [1.9, 7.09, 9.11], [10.28, 1.81, 2.77], [9.44, 14.07, 10.63], [5.71, 6.39, 8.11], [8.02, 12.82, 9.06], [1.6, 7.82, 12.21], [6.26, 1.02, 12.03], [5.94, 8.29, 1.92]], "Ge": [[12.01, 4.61, 9.64], [8.53, 5.36, 8.92], [11.86, 7.39, 3.61], [0.79, 3.91, 7.86], [4.2, 3.69, 3.35], [3.01, 1.13, 5.19], [8.88, 6.61, 3.48], [1.54, 10.96, 5.98], [4.83, 3.47, 14.09], [11.42, 13.8, 13.33], [7.58, 9.13, 13.63], [10.05, 12.82, 7.65], [12.95, 12.75, 10.17]], "Se": [[10.33, 7.36, 1.76], [10.28, 3.96, 8.16], [3.18, 13.5, 12.03], [13.72, 5.99, 3.27], [8.81, 0.1, 1.95], [6.24, 10.35, 12.1], [2.23, 7.51, 0.22], [7.26, 10.25, 1.37], [9.76, 9.07, 12.71], [2.9, 2.11, 0.09], [12.39, 2.06, 5.24], [13.49, 7.76, 12.2], [5.16, 0.34, 8.11], [10.59, 1.62, 13.15], [4.78, 12.98, 0.89], [10.4, 6.62, 5.32], [3.81, 8.61, 8.94], [1.62, 1.62, 7.31], [0.79, 4.69, 12.44], [12.6, 9.59, 4.1], [13.76, 2.31, 1.55], [7.04, 7.96, 4.09], [13.67, 2.92, 9.51], [5.56, 1.75, 3.12], [4.62, 4.53, 12.01], [2.03, 3.04, 3.88], [4.9, 5.08, 5.11], [12.46, 10.44, 10.31], [3.5, 11.84, 6.97], [6.59, 4.08, 8.59], [8.4, 6.19, 11.14], [6.96, 6.97, 0.1], [10.92, 10.61, 7.36], [6.12, 12.76, 4.32], [7.96, 7.26, 7.56], [0.35, 9.45, 7.4], [1.94, 9.74, 3.98], [0.73, 12.9, 9.0], [0.25, 12.89, 5.33], [2.79, 4.82, 8.84], [2.07, 10.8, 0.02], [12.96, 6.62, 8.81], [6.91, 2.33, 13.95], [12.06, 12.74, 1.06], [9.72, 12.43, 12.31], [11.3, 4.82, 11.86], [13.58, 13.59, 12.29], [4.63, 5.1, 1.49], [8.04, 4.45, 2.99]]}}, "density": {"method": "The volume that VASP's r²SCAN+rVV10 gave after the learned potential's quench.", "known_error": "It was about 4% under the measured density in 32 chalcogenide glasses and films.", "g_per_cm3": 4.35}, "thermal_conductivity": {"method": "Calculated by the harmonic theory of Allen and Feldman, in r²SCAN+rVV10 without spin, by our plane-wave PAW DFT code. That relaxed the cell's atoms again at its volume, to 0.003 eV/Å, and found its force constants by perturbation theory, at 300 eV and Γ. They were interpolated to 4×4×4 wavevectors, with the long-ranged forces of the Born charges. A mode's diffusivity sums its couplings to the others by the heat flux, and we gave that sum's delta function a Gaussian's standard deviation of 0.42 meV, which is four spacings of the lower half of the modes. The modes have Bose–Einstein statistics, and the structure is frozen at every temperature. Anharmonicity, the long free paths of sound waves, any electrons' heat and a film's interfaces are left out.", "known_error": "It usually reads low, and it failed its check on changes. For about 35 chalcogenide glasses and films at room temperature, it gave a median of about 0.75 of the measured value, and 0.6 to 1.15 for eight in ten. Most bulk selenides read about 0.7, as did Ge₂Sb₂Te₅, the best-measured film, while one laboratory's films and two Te-rich glasses mostly read high. It followed the changes among bulk Ge–Ga–Se glasses, but among like tellurides it did worse than assuming none. Other temperatures are unchecked, and many such glasses soften or crystallise below 600 K.", "at_300_k_w_per_m_k": 0.145, "along_x_y_and_z_at_300_k_w_per_m_k": [0.128, 0.139, 0.167], "by_temperature_w_per_m_k": {"100 K": 0.13, "150 K": 0.138, "200 K": 0.142, "250 K": 0.144, "300 K": 0.145, "400 K": 0.146, "500 K": 0.146, "600 K": 0.147}}, "dielectric_response": {"method": "Perturbation theory in r²SCAN+rVV10 by our DFT code, on one shifted k-point, with the ions' part from the harmonic modes at Γ. One soft mode can dominate that part in a cell.", "known_error": "These weren't checked against measurements, and defect levels in a quenched cell's gap can inflate them. In 99 chalcogenide cells the electronic constant was a median 6% above that of a method in VASP, and the static one 9%. In this cell, the program warned that the k-points may be too few for this response.", "electronic_dielectric_constant": 8.14, "static_dielectric_constant": 11.8, "mean_born_charges_e": {"As": 0.85, "Ge": 2.34, "Se": -1.28}}, "run_times": ["r²SCAN+rVV10 relaxation, perturbation theory with a field and Allen–Feldman sums in our DFT code (100 atoms): 1,041 s on 16 vCPUs (AMD EPYC)."]}